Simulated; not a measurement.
{"formula": "CsRb2PuF6", "space_group": "P2_1/c", "property": "magnetic ground state among collinear orders", "method": {"name": "r²SCAN+U (U = 1 eV on Pu)", "program": "dft", "known_error": "Our tests don't give its error for the magnetic order of a compound of Np or Pu, and it can choose the wrong order, or give one to a crystal that really has none."}, "notes": ["The moments are spins alone, and a site's is that within a sphere whose radius is about 0.4 of its atom's shortest bond.", "The values with spin–orbit coupling rest on a further run, with no atom moved and the spins started along c. All the others leave it out. A small change in an actinide's spin doesn't show that the coupling matters little.", "The moments on plutonium are the spins alone, without the orbital moment, which opposes the spin and is usually as large or larger. The real moments on plutonium, and their order, may be quite different, or they may vanish. With five 5f electrons plutonium's real moment is about 1 μB at most, and with six it is zero, so a larger spin here doesn't mean a larger real moment.", "With spin–orbit coupling a gap in r²SCAN+U is usually too narrow, so it needn't be nearer the real one than the gap without."], "caution": "Some of these results are doubtful; see the notes after them.", "values": {"magnetic_order": "ferromagnetic", "kind_of_order_is_decided_in_this_method": false, "net_moment_μB_per_formula_unit": 5.0, "magnetisation_T": 0.25, "site_moments_μB": {"Pu": 4.37}, "with_spin_orbit": {"sizes_of_spin_moments_μB": {"Pu": 4.22}, "net_spin_moment_μB_per_formula_unit": 4.86}, "without_it_on_the_same_k_points": {"sizes_of_spin_moments_μB": {"Pu": 4.37}, "net_spin_moment_μB_per_formula_unit": 5.0}, "list_of_orders": [{"order": "spins opposed in none of the Pu–Pu pairs at 6.77 Å, all at 6.80 Å and none at 7.15 Å", "energy_meV_per_magnetic_atom": -0.1}, {"order": "spins opposed in all of the Pu–Pu pairs at 6.77 Å, all at 6.80 Å and none at 7.15 Å", "energy_meV_per_magnetic_atom": -0.1}, {"order": "spins opposed in half of the Pu–Pu pairs at 6.77 Å, none at 6.80 Å and all at 7.15 Å", "energy_meV_per_magnetic_atom": -0.1}, {"order": "spins opposed in half of the Pu–Pu pairs at 6.77 Å, all at 6.80 Å and none at 7.15 Å", "energy_meV_per_magnetic_atom": -0.1}, {"order": "parallel spins", "energy_meV_per_magnetic_atom": 0}]}, "structure": {"cell": {"a": 6.803, "b": 7.15, "c": 11.487, "beta": 124.01}, "sites": [["Cs", "2a", 0, 0, 0], ["Rb", "4e", 0.2165, 0.0422, 0.7299], ["Pu", "2d", 0.5, 0, 0.5], ["F", "4e", 0.1833, 0.1558, 0.4706], ["F", "4e", 0.2329, 0.748, 0.8969], ["F", "4e", 0.4187, 0.1007, 0.2888]], "relaxed_in": "r²SCAN+U (U = 1 eV on Pu)", "starting_structure": "a calculated one from the Alexandria database"}, "ground_state": {"method": "r²SCAN+U", "program": "dft", "energy_above_hull_meV_per_atom": 34}, "notes_on_the_results": {"notes": ["By their coarse meshes of k-points, the list's energies can be several meV off.", "The lowest orders that were compared lie within 1 meV per magnetic atom of each other, so in this method the crystal would order only below about 10 K, if at all, unless other pairs of spins couple more strongly.", "The magnetic order is undecided, since the lowest states are too close to rank with confidence. One of them has opposed spins and no net moment, and the values are for another.", "This is the lowest state found from eight collinear starts. The list's distances and energies, per Pu, are from rougher runs with fewer k-points, on the structure relaxed from parallel spins. The differences below zero are too small for those runs to tell, and the lowest had no final run. The gap depends on the order: in r²SCAN+U and on the same k-points, another state, with opposed spins and no net moment, has a gap that is 0.06 eV wider. The list leaves out further states, from −0.1 up.", "The electrons with a U may settle in several states, and this is the lowest that a search found in this cell."]}}